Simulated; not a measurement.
{"formula": "Fe5Ga3Ge2", "space_group": "Cmcm", "property": "relaxed structure and formation energy", "method": {"name": "r²SCAN", "program": "dft", "known_error": "On magnetic metals in our tests, it missed measured formation enthalpies by 0.08 eV per atom and volumes by 2% on average. Its competing phases and elements may have used any of our builds. Put on one zero, their energies agreed within 0.13 meV per atom in nine of ten, but about one magnetic run in fifty ended in another state."}, "notes": ["A learned potential took the relaxation's first steps, and DFT finished it. No distortion of lower symmetry was looked for, except any that an order of spins or orbitals brings, so the crystal may be unstable against one.", "The hull is built from a list of measured and predicted phases of these elements, in the same method. Most of those were relaxed by a learned potential and then loosely by DFT, which in a few left the potential's cell as it was.", "In our tests the cohesive energies of 22 transition metals missed by 0.4 eV per atom on average, and a compound carries its elements' errors in proportion.", "The states at the Fermi level are averaged over about 0.1 eV.", "A label such as Fe1 counts that element's sites, in the structure's order.", "The formation energy is relative to ferromagnetic bcc Fe, α-Ga and diamond Ge.", "Our list of phases has no other structure of this formula, so none was compared.", "r²SCAN puts the magnetic metals Cr, Fe and Co too low in energy beside many of their compounds, so one that has been made can seem unstable, most of all where that element is among its competing phases. In our tests, the formation energies of CoSb, Co₂P, Zr₂Co, HfCo₂, FeGe, FeSi and Cr₃Si lay about 0.1 to 0.2 eV per atom above measured ones, but those of Pt's alloys with Cr or Fe (CrPt₃, FePt, FePt₃ and Fe₃Pt) lay about as far below.", "r²SCAN can give a metal moments that are too large, or that the real one lacks, and can choose the wrong order."], "values": {"formation_energy_eV_per_atom": -0.051, "energy_above_hull_meV_per_atom": 45, "cohesive_energy_eV_per_atom": 4.01, "band_gap_eV": 0.0, "states_at_fermi_level_per_eV_per_atom": 0.36, "unenhanced_sommerfeld_coefficient_mJ_per_K2_per_mol_of_atoms": 0.85, "density_g_per_cm3": 7.64, "volume_Å3_per_atom": 13.77, "magnetic_order": "antiferromagnetic", "kind_of_order_is_decided_in_this_method": true, "net_moment_μB_per_formula_unit": 0.0, "dimensions_of_bonding": 3, "is_polar": false, "nearest_neighbours_Å": {"Fe–Ga": 2.43, "Fe–Ge": 2.47}, "neighbours": {"Fe1": "4 Ge (2 at 2.47 and 2 at 2.49 Å), 4 Fe (2 at 2.58 and 2 at 2.60 Å) and 2 Ga at 2.61 Å", "Fe2 and Fe3": "4 Ga at 2.43 to 2.74 Å, 4 Fe at 2.49 to 2.60 Å and 3 Ge at 2.50 to 2.62 Å", "Ga1": "6 Fe (2 at 2.43 and 4 at 2.58 Å), 4 Ga at 2.88 Å and 2 Ge at 2.90 Å", "Ga2": "6 Fe at 2.48 to 2.74 Å, 4 Ga (2 at 2.80 and 2 at 2.88 Å) and 1 Ge at 3.18 Å", "Ge1 and Ge2": "8 Fe at 2.47 to 2.62 Å, 1 Ge at 2.91 Å and 2 Ga at 2.90 to 3.18 Å"}, "lowest_mixture_of_other_formulas": [{"formula": "Fe3Ga", "space_group": "Pm-3m", "share_of_atoms": 0.489, "formation_energy_eV_per_atom": -0.126, "structure_is_from": "the Materials Project"}, {"formula": "Fe3Ga4", "space_group": "C2/m", "share_of_atoms": 0.311, "formation_energy_eV_per_atom": -0.113, "structure_is_from": "the Materials Project"}, {"formula": "Ge", "share_of_atoms": 0.2}], "energy_above_that_mixture_meV_per_atom": 45}, "structure": {"cell": {"a": 4.022, "b": 11.946, "c": 11.464}, "sites": [["Fe", "4c", 0, 0.3414, 0.25], ["Fe", "8f", 0, 0.1535, 0.1391], ["Fe", "8f", 0, 0.4701, 0.637], ["Ga", "4a", 0, 0, 0], ["Ga", "8f", 0, 0.3289, 0.0228], ["Ge", "4c", 0, 0.718, 0.25], ["Ge", "4c", 0, 0.9615, 0.25]], "relaxed_in": "r²SCAN", "before_relaxation": {"source": "a calculated one from the Open Quantum Materials Database", "space_group": "Cmcm", "cell": {"a": 3.979, "b": 11.915, "c": 11.413}, "sites": [["Fe", "4c", 0, 0.3402, 0.25], ["Fe", "8f", 0, 0.153, 0.138], ["Fe", "8f", 0, 0.4729, 0.6324], ["Ga", "4a", 0, 0, 0], ["Ga", "8f", 0, 0.3277, 0.0262], ["Ge", "4c", 0, 0.7153, 0.25], ["Ge", "4c", 0, 0.9618, 0.25]]}}, "notes_on_the_results": {"notes": ["The relaxed crystal is itself among the listed phases, one built by analogy with a form of Ni₅Ga₃Ge₂.", "Against the structure on which the magnetic orders were first compared, the lowest one's relaxation shifts atoms by up to 0.11 Å."]}, "run_times": {"relaxation_and_ground_state": ["The learned potential PET-OMat, first guess at the structure, which DFT may not use (20 atoms): 8 s on 4 vCPUs (Intel Xeon).", "r²SCAN single point, 53 runs: from 28 s (20 atoms, 40 k-points, spin-polarised) to 7.1 min (20 atoms, 180 k-points, spin-polarised, light settings) on 4 vCPUs, summing to 2.8 h.", "r²SCAN single point, 28 runs (spin-polarised): from 17 s to 1.8 min (both of those: 20 atoms, 180 k-points, light settings) on 16 vCPUs, summing to 21 min.", "r²SCAN single point, 6 runs (spin-polarised, light settings): from 4 s (20 atoms, 180 k-points) to 5 s (80 atoms, 48 k-points) on one H100 GPU, summing to 28 s.", "r²SCAN relaxation (20 atoms, 180 k-points, spin-polarised, 7 steps): 70 s on 16 vCPUs (Intel Xeon).", "r²SCAN relaxation, 2 runs (20 atoms, 180 k-points, spin-polarised): 3.0 min (7 steps) and 7.1 min (12 steps) on 4 vCPUs (AMD EPYC).", "r²SCAN relaxation, 2 runs (40 atoms, 90 k-points, spin-polarised): 7 s (8 steps) and 8 s (10 steps) on one H100 GPU.", "r²SCAN single point with band energies (20 atoms, 324 k-points, bands at 147 k-points, spin-polarised): 6 s on one H100 GPU.", "Together these used 18 vCPU-hours and 49 s of an H100."]}}